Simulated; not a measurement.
{"formula": "Cu6SnWSe8", "space_group": "F-43m", "property": "point defect", "of": {"defect": "Nb on W's site"}, "method": {"name": "HSE06 supercell at one k-point, with the atoms held where r²SCAN left them after a search in PBEsol, and corrected for its size", "program": "VASP 6.6.1, with our DFT code for the band gap and the permittivities, and pydefect 0.10.1 for the correction"}, "notes": ["Charges from +3 to −1 were calculated, in a supercell of 64 atoms whose images lie 11.3 Å apart. There, at one mean-value k-point, away from Γ, VASP relaxed 14 defect structures with PBEsol, and then, with r²SCAN, the best at each charge that the defect held. A relaxation stops, often at its first step in the second functional, once it is predicted to gain under 4 meV more in the first or 8 meV in the second, and that gain is counted. One that runs out of steps may have up to 50 meV left. The size correction (after Kumagai and Oba) uses a static permittivity of 9.5, from our DFT code's perturbation theory with r²SCAN. That functional gives this crystal a direct gap of only 0.38 eV, so the permittivity is a rough one, from a coarse k-mesh that avoids the points of high symmetry.", "Where Nb has a partly filled d or f shell, its levels are less sure, since its structures and spins come from semilocal functionals, and a hybrid too can misplace such a shell.", "Each charge's spin was chosen at a k-point that splits degenerate levels, and in PBEsol unless another came close there, so a higher one may be the true one. Only the nearest neighbours are listed, so longer bonds may be left out.", "The remaining notes are on the crystal's structure and ground state.", "r²SCAN puts Cu's and Ag's filled d levels too high, so such a compound's gap is typically 0.6 to 1.1 eV too narrow, and can close."], "caution": "Some of these results are doubtful; see the notes after them.", "values": {"host_band_gap_eV": 1.05, "stable_charges": [0, -1], "further_charges_may_be_stable": true, "transition_levels": [{"charges": "0/-1", "above_valence_band_eV": null, "below_conduction_band_eV": null}]}, "structure": {"cell": {"a": 11.293}, "sites": [["Cu", "24f", 0.2468, 0, 0], ["Sn", "4c", 0.25, 0.25, 0.25], ["W", "4a", 0, 0, 0], ["Se", "16e", 0.3816, 0.3816, 0.3816], ["Se", "16e", 0.8775, 0.8775, 0.8775]], "relaxed_in": "r²SCAN", "starting_structure": "a calculated one from the Open Quantum Materials Database"}, "ground_state": {"method": "r²SCAN", "program": "our DFT code", "energy_above_hull_meV_per_atom": 0, "magnetic_order": "none"}, "notes_on_the_results": {"notes": ["VASP then ran HSE06 on three of the defect's structures and on the perfect cell, with the atoms held. Those are the states that were stable in r²SCAN or might become so, with any other spin that lay lowest in PBEsol but that neither of the two could hold, and the hybrid hasn't tested any other charge. The valence-band top is the perfect cell's highest level, moved by r²SCAN's step from its k-point to the true top, and the gap of 1.1 eV is HSE06's by our DFT code. These values leave out spin–orbit coupling, which narrows the ground state's gap by 0.03 eV.", "A carrier is widely spread in the hybrid. In so small a cell its exchange with itself and the size correction then make its level too deep, so that isn't settled. In our tests such acceptors came out 0.15 to 0.35 eV deeper than measured.", "A charge of +1 isn't counted, since its last carriers are probably the band's own, which only so small a cell holds near the defect.", "As the Fermi level rises through the gap, the defect's charge seems to go from +1 to 0, then −1. (+1/0) isn't settled, and came out 0.05 eV above the valence-band top and 1.01 eV below the conduction-band bottom. (0/−1) isn't settled, and came out 0.29 eV above the valence-band top and 0.77 eV below the conduction-band bottom.", "Counting from the valence-band top, the study from r²SCAN's energies, in the same gap, has (0/−1) at 0.17 eV.", "At a charge of −1, it has 4 Se at 2.46 Å and 6 Cu at 2.80 Å, where W had 4 Se at 2.40 Å and 6 Cu at 2.79 Å. At a charge of 0, with one unpaired electron, it has 4 Se at 2.46 Å and 6 Cu at 2.81 Å, where W had 4 Se at 2.40 Å and 6 Cu at 2.79 Å. At a charge of +1, with two unpaired electrons, it has 4 Se at 2.46 Å and 6 Cu at 2.82 Å, where W had 4 Se at 2.40 Å and 6 Cu at 2.79 Å.", "At a charge of +1 and 0 a carrier has a wide orbital, which in so small a cell gains up to 0.09 eV too much by exchange with itself, so it may be bound that much less.", "The remaining notes are on the crystal's structure and ground state.", "The ground state's band edges weren't searched for again with spin–orbit coupling, so its gap with that may be too wide."], "on_the_method": {"known_error": "Only two deep acceptors' levels were checked, which were 0.06 and 0.13 eV deeper than measured."}}, "run_times": {"this_property": ["Our DFT code, r²SCAN single point (16 atoms, 3×3×3 k-mesh): 7 s on 4 vCPUs (AMD EPYC).", "Our DFT code, HSE06 single point (16 atoms, 4×4×4 k-mesh): 77 s on 16 vCPUs (AMD EPYC).", "Our DFT code, r²SCAN single point with band energies (16 atoms, 4×4×4 k-mesh, bands at 4 k-points): 15 s on 4 vCPUs (AMD EPYC).", "Our DFT code, r²SCAN DFPT permittivity and Born charges with their ground state (16 atoms, 3×3×3 k-mesh): 2.1 min on 16 vCPUs (AMD EPYC).", "Our DFT code, r²SCAN DFPT Γ-point phonons with their ground state (16 atoms, 3×3×3 k-mesh): 19 min on 16 vCPUs (AMD EPYC).", "pydefect, finite-size charge corrections, 17 runs: 2 to 4 s each on 4 vCPUs (AMD EPYC), summing to 50 s.", "Its runs, timed or not, include those on the perfect crystal, and the semilocal search for the defect's structures."]}}